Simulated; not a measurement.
{"series": "TiCl4* + H* → TiCl3* + HCl* on Al₃Ti(110)", "what_changes": "the layer that covers the face", "about": "These values are gathered from the members' own records, and the series may have further members that aren't given here. A pair of members is compared in the methods that have both. The methods disagree on it if two put it in opposite orders, each by more than any stated margin, and it's otherwise too close to tell if one is within that margin. Signs are counted likewise. A percentage is null where the mean size is within the margin. Agreement between methods doesn't show that they're right.", "quantities": [{"quantity": "the top above the reactants, in eV", "methods_and_checks": ["Plane-wave PAW DFT. rev-vdW-DF2 made the structures and vibrations, from starts that learned potentials proposed, and r²SCAN+rVV10, optB88-vdW and RPBE are single points on those structures. optB88-vdW is close kin to rev-vdW-DF2, so their agreement shows little. RPBE has no dispersion, so it binds large fragments too weakly, to the slab and to each other. A star marks what is adsorbed. Energies are electronic, with no zero-point energy unless they say so. PET-MAD ran with D3 dispersion. A covered cell keeps its whole layer, and no barrier to getting through that is counted. Against 15 barriers of small molecules on Ru, Rh, Ir and NiAl, derived from measurements (three are those of functionals that match molecular beams, one of them RPBE), the mean absolute error was 0.41 eV (46% of the mean size) in rev-vdW-DF2, 0.50 (55%) in r²SCAN+rVV10, 0.35 (39%) in optB88-vdW and 0.16 (18%) in RPBE. On average rev-vdW-DF2 put the 7 from the gas 0.56 eV (77%) too low, the 5 splittings on the surface 0.29 eV (31%) too low and the 3 recombinations 0.28 eV (22%) too high. In rev-vdW-DF2, 29 differences between them of over 0.2 eV (0.87 on average) were 58% off, and 86% had the right sign. So rev-vdW-DF2 missed our pass mark (0.2 eV and 25%, with differences under 50% off and 85% right in sign). RPBE met it. Trends between faces are barely tested. No measured case had a halogen, a precursor or a large ligand, or was on Mo or a silicide. That check is of clean faces. Among spectators only two values were checked, water's binding among O on Ru and CO's barrier to burning among O on Rh (with 0.44 of a layer, against the measured 0.5), and the mean absolute error was 0.18 eV (20% of the mean size) in rev-vdW-DF2, 0.33 (37%) in r²SCAN+rVV10, 0.18 (21%) in optB88-vdW and 0.27 (30%) in RPBE. These are too few for a pass."], "members": [{"member": "none", "rev-vdW-DF2": 1.89, "r²SCAN+rVV10": 1.83, "optB88-vdW": 1.92, "RPBE": 1.62}, {"member": "H*, 24 in the cell, or 17.1 a nm²", "note": "Its own record lists doubts. ", "rev-vdW-DF2": 2.35, "r²SCAN+rVV10": 2.57, "optB88-vdW": 2.43, "RPBE": 2.54}], "agreement": {"margin": 0.05, "all methods but RPBE": {"on_each_member's_sign": {"agree": 2, "disagree": 0}, "on_each_pair's_order": {"agree": 1, "disagree": 0}}, "all methods": {"on_each_member's_sign": {"agree": 2, "disagree": 0}, "on_each_pair's_order": {"agree": 1, "disagree": 0}}, "r²SCAN+rVV10 against rev-vdW-DF2": {"on_each_member's_sign": {"agree": 2, "disagree": 0}, "on_each_pair's_order": {"agree": 1, "disagree": 0}, "mean_difference": 0.08, "mean_absolute_difference_as_percent_of_the_mean_size": 6.6, "mean_absolute_difference_in_changes_between_members_as_percent_of_their_mean_size": 60.9}, "optB88-vdW against rev-vdW-DF2": {"on_each_member's_sign": {"agree": 2, "disagree": 0}, "on_each_pair's_order": {"agree": 1, "disagree": 0}, "mean_difference": 0.055, "mean_absolute_difference_as_percent_of_the_mean_size": 2.6, "mean_absolute_difference_in_changes_between_members_as_percent_of_their_mean_size": 10.9}, "RPBE against rev-vdW-DF2": {"on_each_member's_sign": {"agree": 2, "disagree": 0}, "on_each_pair's_order": {"agree": 1, "disagree": 0}, "mean_difference": -0.04, "mean_absolute_difference_as_percent_of_the_mean_size": 10.8, "mean_absolute_difference_in_changes_between_members_as_percent_of_their_mean_size": 100.0}}}]}